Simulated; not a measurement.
{"formula": "Sr2ZnAl", "space_group": "R3m", "property": "electric field gradients and quadrupole couplings", "method": {"name": "r²SCAN+rVV10", "program": "dft", "known_error": "These runs use the DFT code's usual PAW data, as the ground state did."}, "notes": ["The gradients are for atoms at rest. Vzz is the tensor's principal value of largest size. A coupling is the size of eQVzz/h, for the isotope's tabulated quadrupole moment Q (Stone, IAEA, INDC(NDS)-0833, 2021). A site's number counts its element's sites in the structure's order.", "The gradients are those of the magnetic state, whose order, uneven filling of the orbitals or slight distortion can give a site a gradient or an asymmetry that the structure's symmetry forbids. Where it makes a site's atoms differ, the largest is given. An NQR line leaves out the hyperfine field of that order, which would split it."], "caution": "Some of these results are doubtful; see the notes after them.", "values": {"sites": {"Sr1": {"Vzz_1e21_V_per_m2": 0.92, "asymmetry": 0.0, "isotope": "87Sr", "quadrupole_coupling_size_MHz": 6.79, "highest_NQR_line_MHz": 1.13}, "Sr2": {"Vzz_1e21_V_per_m2": 0.79, "asymmetry": 0.0, "isotope": "87Sr", "quadrupole_coupling_size_MHz": 5.82, "highest_NQR_line_MHz": 0.97}, "Zn": {"Vzz_1e21_V_per_m2": 7.3, "asymmetry": 0.0, "isotope": "67Zn", "quadrupole_coupling_size_MHz": 21.5, "highest_NQR_line_MHz": 6.46}, "Al": {"Vzz_1e21_V_per_m2": 1.84, "asymmetry": 0.0, "Vzz_axis": "along c", "isotope": "27Al", "quadrupole_coupling_size_MHz": 6.53, "highest_NQR_line_MHz": 1.96}}}, "structure": {"cell": {"a": 4.49, "c": 24.187}, "sites": [["Sr", "3a", 0, 0, 0], ["Sr", "3a", 0, 0, 0.1783], ["Zn", "3a", 0, 0, 0.4219], ["Al", "3a", 0, 0, 0.7566]], "relaxed_in": "r²SCAN+rVV10", "starting_structure": "a calculated one from the Alexandria database"}, "ground_state": {"method": "r²SCAN+rVV10", "program": "dft", "energy_above_hull_meV_per_atom": 18, "magnetic_order": "ferromagnetic", "kind_of_order_is_decided_in_this_method": false}, "notes_on_the_results": {"notes": ["At Sr1, Sr2 and Zn, a coarser mesh of k-points may change the gradient by up to a quarter, or by 0.04 × 10²¹ V/m² where it is small.", "The remaining notes are on the crystal's structure and ground state.", "The magnetic order is undecided, since no order with opposed spins was tried. DFT often gives a metal weak moments that the real one lacks, so this one's may not be real."]}, "run_times": {"this_property": ["r²SCAN+rVV10 single point with electric field gradients (4 atoms, 8,000 k-points, spin-polarised): 6.2 min on 16 vCPUs (Intel Xeon).", "r²SCAN+rVV10 single point with electric field gradients on a coarser k-mesh as a check (4 atoms, 2,916 k-points, spin-polarised): 6.2 min on 4 vCPUs (Intel Xeon).", "Together these used 2.1 vCPU-hours."]}}